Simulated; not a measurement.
{"formula": "BaZn2Sn2", "space_group": "P4/nmm", "property": "phonon-limited electrical resistivity", "method": {"name": "Harmonic phonons and their coupling to the electrons by linear response in r²SCAN, without spin–orbit coupling, and then the Boltzmann equation, whose result our own script scales to the converged plasma energy", "program": "dft", "known_error": "In our tests it gave 0.35 to 1.6 times the measured resistivities of 37 compounds, and typically 0.85 times."}, "notes": ["The mesh of phonons stands for a supercell 11 Å wide. The electrons' smearing of 0.4 eV, with which the phonons were calculated, can hide a weak charge-density wave. For the sums over the Fermi surface, the phonons and their coupling were interpolated onto a much denser mesh.", "The resistivity that is given without an axis is the inverse of the conductivity's mean over directions, the mean free path is a mean too, and the plasma energy a root mean square.", "In our tests on 20 superconductors, λ in r²SCAN was typically 1.5 times the value inferred from experiment."], "values": {"resistivity_300K_microohm_cm": 21, "resistivity_by_axis_300K_microohm_cm": {"a": 15, "c": 110}, "resistivity_rise_300K_percent_per_K": 0.34, "resistivity_77K_microohm_cm": 4.4, "resistivity_of_8nm_wire_along_best_of_three_axes_300K_microohm_cm": 39, "current_weighted_mean_free_path_300K_nm": 11, "drude_lifetime_300K_fs": 11, "electronic_thermal_conductivity_by_wiedemann_franz_300K_W_per_m_K": 35, "plasma_energy_eV": 4.7, "plasma_energy_by_axis_eV": {"a": 5.6, "c": 2.0}, "root_mean_square_fermi_speed_1e6_m_per_s": 0.96, "states_of_both_spins_at_fermi_level_per_eV_per_atom": 0.23, "electron_phonon_coupling_lambda": 0.37, "transport_electron_phonon_coupling": 0.39, "phonon_energy_below_which_half_of_the_transport_coupling_lies_meV": 8.6, "phonon_energy_below_which_half_of_the_resistivity_at_77K_lies_meV": 8.0}, "structure": {"origin_choice": 2, "cell": {"a": 4.765, "c": 11.27}, "sites": [["Ba", "2c", 0.25, 0.25, 0.2421], ["Zn", "2a", 0.75, 0.25, 0], ["Zn", "2c", 0.25, 0.25, 0.6346], ["Sn", "2b", 0.75, 0.25, 0.5], ["Sn", "2c", 0.25, 0.25, 0.8723]], "relaxed_in": "r²SCAN", "starting_structure": "a measured one from the Crystallography Open Database"}, "ground_state": {"method": "r²SCAN", "program": "dft", "energy_above_hull_meV_per_atom": 0, "magnetic_order": "none"}, "notes_on_the_results": {"notes": ["In μΩ cm, the resistivity is 1207 times the transport coupling, λ_tr, over the square of the plasma energy in eV, times 0.98 for how fully 300 K excites the phonons, and times 0.99 for the rest: the current favours the states that scatter least, and the bands change within kT of the Fermi level. The rise with temperature and the value at 77 K are by Ziman's formula, which at 77 K lay 10 to 80% above the full Boltzmann equation in our tests.", "The wire is a square one along a, the best of three directions at right angles, whose walls scatter every electron diffusely. Wires in other directions may differ: in our two tests on cubic metals, they gave up to 7% more in NiAl, and about twice as much in ReO₃.", "The mean free path isn't scaled to the converged plasma energy, and its convergence with the mesh for the Fermi surface wasn't checked. With an eighth of the points on the mesh for the Fermi surface, the resistivity comes out within 1%, and changes by up to 2% along single directions, and the wire's differs by under 1%. The full mesh's density of states is within 3% of the converged one. The phonons' own mesh wasn't refined. The phonons were calculated directly at none of the wavevectors that would double the primitive cell, so an instability there could be missed."]}, "run_times": {"this_property": ["r²SCAN single point, 2 runs (10 atoms): 8 s (32 k-points) and 21 s (384 k-points) on 4 vCPUs (Intel Xeon).", "r²SCAN relaxation, 2 runs (10 atoms, 4 steps): 9 s (144 k-points) and 12 s (384 k-points) on 16 vCPUs.", "r²SCAN DFPT electron–phonon coupling with its ground state, Boltzmann resistivity and Eliashberg equations (10 atoms, 243 k-points, 9-point q-mesh, 4,608-point fine k- and q-mesh): 10 min on 60 vCPUs (AMD EPYC).", "Together these used 10 vCPU-hours."]}}